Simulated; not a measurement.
{"title": "H₂O forming from OH and a neighbouring OH, on bare rutile SnO₂(110) (after 2 HF)", "sort": "an anion's removal by a neighbour's proton", "process": "chemical etching, by neutral molecules or atoms in a vacuum, with no ions, light or solvent", "equation": "*OH + *OH → *O + H₂O(g)", "notation": "A star marks an atom that is bound to the rest of the solid, a dot a dangling bond, and (g) one molecule or atom in the gas.", "surface": "bare rutile SnO₂(110). The surface had already been through *Sn + *O + HF(g) → *Sn–F + *O–H. Then came *Sn + *O + HF(g) → *Sn–F + *O–H. Each earlier step gave the lowest such product that a search found, whatever its barrier. Their halogens were then tried in other places nearby, which gave no form over 0.1 eV lower.", "series": [{"series": "An anion takes a neighbour's proton and leaves (the earlier steps: 2 × HF)", "what_changes": "the surface and its site", "here": "bare rutile SnO₂(110); OH"}], "method": {"slab": "The slab was cut from the bulk crystal, with 4 trilayers, of which the lowest 2 are held. Its back is bare and relaxed. For this record DFT relaxed all but the 72 held atoms of the slab's 148 (Sn₄₈H₂O₉₆F₂), in a periodic cell of 11.71 by 11.71 Å at 70° (1.29 nm²) that is 27.5 Å high. The cell's sides and the held atoms' places were set beforehand, with our DFT code, another plane-wave PAW code.", "dft": "Plane-wave PAW DFT in VASP 6.6.1, with a cutoff of 500 eV, the Γ point alone, Gaussian smearing of 0.01 eV and a dipole correction. Each gas is one molecule in a box, at the same cutoff. The PAW datasets are VASP's F_GW_new, H_GW, O_GW_new and Sn_d, whose projectors are applied in real space on slabs. Structures were converged on r²SCAN+rVV10's own forces, to 0.03 eV/Å unless a doubt says otherwise, by our optimiser, in which a learned potential only chooses the next point. Each energy is then a single point from a fresh start, with its total moment held at a whole number. Where a closed shell on a slab had orbitals that polarise easily, or a narrow gap, a start with opposed moments was tried too, and a triplet if that won, if the gap was narrow or, in r²SCAN+rVV10, if one atom had filled and empty levels close together. A molecule with a small gap was tried at other total moments. Other methods began from r²SCAN+rVV10's moments, and on a slab kept an open shell's total. The lowest state is given, and that search can miss a lower one. The values in HSE06-D3(BJ), rev-vdW-DF2 and RPBE are such single points on r²SCAN+rVV10's structures, and not those methods' own minima or saddles. RPBE has no dispersion term, so can put a state that dispersion binds, as it does a large adsorbed molecule, far too high. Short launches in RPBE start each run, seed its spins, and print the charges of r²SCAN+rVV10's orbitals, which they then hold still. Their energies and forces, of which VASP can warn, aren't used. HSE06's exact exchange is on VASP's coarser grid (PRECFOCK = Fast), which by an estimate puts about 1% of such cases off by 0.02 to 0.05 eV, or over 10% of a small value.", "search": "Paths were searched with the potential PET-MAD (PET-MAD-S 1.6, learned from r²SCAN without spin), with D3(BJ) added. From 2 choices of reacting atoms it relaxed 96 poses with the bonds half made, tried to climb from 2 of them to saddles, and drove the bonds from 10 other starts, and found 12 paths, repeats included. 2 of the lowest paths were then tried in DFT. The record gives the lowest, preferring those without side reactions. Each saddle has a negative curvature in DFT, and was followed down on both sides. A lower path, or another reaction altogether, may exist. Beside those counts, a second search from 22 new starts, with another learned potential, offered DFT one further path. The path that is given came from it. The lowest product was also sought by a second search, from new starts.", "zero_point_terms": "They are harmonic, from the vibrations of 15 atoms at and around the reacting bonds, with all the others held. DFT's are from central differences of 0.03 Å, which soften the turning of an X–H, so that a free H₂'s or HF's reads up to about 200i cm⁻¹. "}, "known_errors": ["This sort of step hasn't been checked against measurements. Where 17 saddles from the same search were set against experiments, mostly for small molecules on silicon and metals, r²SCAN+rVV10's energy from the gas was off by 0.38 eV on average (70% of their mean size), and too low in 16. These checks, and any counts of repeated searches, are from calculations in our DFT code, another code. The quickest 26 of 28 steps that were searched afresh in both codes had the same sort of outcome, though in one a search found only a part of the path. Their r²SCAN+rVV10 barriers and other energies differed by a mean 0.018 eV (under 2%), and by at most 0.05 eV but for two reaction energies (0.13 and 0.28 eV), whose searches probably found different products. The other 2 weren't compared.", "In a random 44 steps with a whole barrier, a harder search from another seed moved that by a mean 0.04 eV (3%), and lowered no highest saddle by over 0.05 eV, but in two it found only a barrier 0.3 or 0.5 eV (5 or 48%) higher. Of eight with a partial or stray path, it lowered one by 1.05 eV (75% of those barriers' mean). Of 11 with no barrier, it gave a saddle in one. ", "Energies are electronic ones, extrapolated to no smearing, with no zero-point, thermal or entropy terms and no spin–orbit coupling. They hold for this slab and coverage, and the slab's size wasn't varied for this case.", "A surface that earlier steps prepared may not be in its lowest form. "], "doubts": ["Binding on this face changes with the number of layers. On the bare slab, split water is bound about 0.1 eV (6%) more weakly than with five or six."], "reacting_bonds": {"mechanism_searched": "A proton moves from OH to OH, which leaves as H₂O.", "site_and_mechanism": "directly", "bonds_to_form": ["O139–H148"], "bonds_to_break": ["O140–H148"], "bonds_free_to_break_or_stay": ["O139–Sn121", "O139–Sn126"]}, "outcome": "One saddle was found on the path. The step's largest rise is from the surface before the step to the products apart.", "values": [{"quantity": "barrier"}, {"quantity": "reverse barrier"}, {"quantity": "largest rise", "definition": "Each method's own largest rise from one state to a later one, between the reactants and the products, among the states that it calculated. In r²SCAN+rVV10 it's from the surface before the step to the products apart. In r²SCAN+rVV10 its surface after the step lies 1.47 eV above the lowest product found, so a better way to the gas may need up to that much less.", "eV": {"r²SCAN+rVV10": 3.75, "HSE06-D3(BJ)": 3.57, "rev-vdW-DF2": 3.3, "RPBE": 2.61}, "agreement": "The slab's 3 methods with dispersion span 0.45 eV, or 12% of r²SCAN+rVV10's value.", "zero_point_term_to_add_eV": {"r²SCAN+rVV10": -0.14}}, {"quantity": "reaction energy", "definition": "The energy of the products apart less that of the surface before the step. It's negative where the step releases energy. The surface after was relaxed from this path's end, and may not be in its lowest form.", "eV": {"r²SCAN+rVV10": 3.75, "HSE06-D3(BJ)": 3.57, "rev-vdW-DF2": 3.3, "RPBE": 2.61}, "agreement": "The slab's 3 methods with dispersion agree on the sign, and span 0.45 eV, or 12% of r²SCAN+rVV10's value. RPBE, without dispersion, has the same sign as r²SCAN+rVV10.", "zero_point_term_to_add_eV": {"r²SCAN+rVV10": -0.14}}, {"quantity": "reaction energy to the lowest product found", "definition": "The same equation's energy, to the lowest product of a separate search over sites and conformers, which a learned potential proposed and DFT relaxed. No path to that product was calculated. This case's series take this value. Its route or site: directly. In it Sn121 is bonded to O140, O133, O110, O130, O109 and F147; Sn126 is bonded to O144, O138, O114, O129, O109 and F147; O140 is bonded to Sn121 and Sn122. The lowest product also has Sn115–F145, Sn121–F147 and Sn126–F147 formed, and Sn116–F147 and Sn118–F145 parted, which its energy includes.", "eV": {"r²SCAN+rVV10": 2.29, "HSE06-D3(BJ)": 2.2, "rev-vdW-DF2": 1.96, "RPBE": 1.34}, "agreement": "The slab's 3 methods with dispersion agree on the sign, and span 0.33 eV, or 14% of r²SCAN+rVV10's value. RPBE, without dispersion, has the same sign as r²SCAN+rVV10."}, {"quantity": "reaction energy before anything leaves", "definition": "The energy of the path's end less that of the surface before the step.", "eV": {"r²SCAN+rVV10": 1.52, "HSE06-D3(BJ)": 1.53, "rev-vdW-DF2": 1.33, "RPBE": 1.28}, "agreement": "The slab's 3 methods with dispersion agree on the sign, and span 0.20 eV, or 13% of r²SCAN+rVV10's value. RPBE, without dispersion, has the same sign as r²SCAN+rVV10.", "zero_point_term_to_add_eV": {"r²SCAN+rVV10": -0.06}}, {"quantity": "desorption energy of what leaves", "definition": "The energy of the products apart less that of the path's end. It includes the surface's relaxation afterwards, and no barrier to it was searched for. In r²SCAN+rVV10 its surface after the step lies 1.47 eV above the lowest product found, so a better way to the gas may need up to that much less.", "eV": {"r²SCAN+rVV10": 2.23, "HSE06-D3(BJ)": 2.05, "rev-vdW-DF2": 1.97, "RPBE": 1.33}, "agreement": "The slab's 3 methods with dispersion agree on the sign, and span 0.26 eV, or 12% of r²SCAN+rVV10's value. RPBE, without dispersion, has the same sign as r²SCAN+rVV10.", "zero_point_term_to_add_eV": {"r²SCAN+rVV10": -0.08}}], "states": {"about": "All of these are r²SCAN+rVV10's, unless a key names another method. An atom's number is its place in the cell, and a bonded neighbour is any atom within about 1.3 times the sum of the covalent radii, which at a saddle can be a mere contact. Energies count from the surface before the step, with any arriving gas far away. An imaginary wavenumber is from DFT's curvature along a direction that the optimiser's model gave, so its size is roughly a lower limit. Stiff vibrations are the harmonic ones above 1300 cm⁻¹, of the atoms around the reacting bonds alone. A slab's gap and edges are those of the whole thin slab at its k-points, surface states and underside included, so they aren't the material's own. Where a molecule has no bound empty level, its LUMO is a state of its box. The dipole is the whole cell's, and is positive where its positive end is on top. Bader's charges are from VASP's smooth valence density, in basins that critic2 found, and in tests lay up to 0.23 e from those of our DFT code (about 6% of Si's, and 10% of H's). ", "in_order": [{"state": "the surface before the step", "is": "a minimum", "energy_eV": 0.0, "lengths_Å": {"O139–H148": 3.39, "O140–H148": 0.98, "O139–Sn121": 2.1, "O139–Sn126": 2.14}, "stiff_vibrations_per_cm": [3440, 3442], "bonded_neighbours_Å": {"Sn121": "O133 2.03, O130 2.03, O110 2.07, O109 2.07, O139 2.10, O140 2.10", "Sn126": "O144 1.97, O129 2.05, O114 2.08, O138 2.10, O109 2.11, O139 2.14", "O139": "H146 0.98, Sn121 2.10, Sn126 2.14", "O140": "H148 0.98, Sn121 2.10, Sn122 2.14", "H148": "O140 0.98"}, "bader_charges_e": {"Sn121": 2.58, "Sn126": 2.55, "O139": -1.3, "O140": -1.3, "H148": 0.69}, "gap_eV": {"r²SCAN+rVV10": 1.46, "HSE06-D3(BJ)": 2.45}, "band_edges_from_the_vacuum_eV": {"r²SCAN+rVV10": {"highest_filled": -7.93, "lowest_empty": -6.48}, "HSE06-D3(BJ)": {"highest_filled": -8.78, "lowest_empty": -6.32}}, "dipole_e_Å": -0.11}, {"state": "the path's start", "is": "a minimum", "energy_eV": 0.0, "lengths_Å": {"O139–H148": 3.38, "O140–H148": 0.98, "O139–Sn121": 2.1, "O139–Sn126": 2.14}}, {"state": "the saddle", "is": "a saddle", "lengths_Å": {"O139–H148": 1.26, "O140–H148": 1.25, "O139–Sn121": 2.11, "O139–Sn126": 3.25}, "angles_deg": {"O140–H148–O139": 141, "Sn121–O139–H148": 73, "Sn126–O139–H148": 151}, "imaginary_wavenumber_per_cm": 1336, "stiff_vibrations_per_cm": [1337, 1745, 3435], "bonded_neighbours_Å": {"Sn121": "O110 2.03, O140 2.04, O133 2.05, O130 2.05, O109 2.06, O139 2.11, H148 2.13", "Sn126": "O144 1.96, O114 2.01, O129 2.04, O109 2.06, O138 2.08", "O139": "H146 0.98, H148 1.26, Sn121 2.11", "O140": "H148 1.25, Sn122 2.04, Sn121 2.04", "H148": "O140 1.25, O139 1.26, Sn121 2.13"}, "bader_charges_e": {"Sn121": 2.55, "Sn126": 2.47, "O139": -1.3, "O140": -1.27, "H148": 0.63}, "gap_eV": {"r²SCAN+rVV10": 1.38, "HSE06-D3(BJ)": 2.36}, "dipole_e_Å": -0.3}, {"state": "the path's end", "is": "a minimum", "energy_eV": 1.52, "lengths_Å": {"O139–H148": 0.97, "O140–H148": 3.3, "O139–Sn121": 2.36, "O139–Sn126": 2.36}, "stiff_vibrations_per_cm": [1601, 1874, 3728], "bonded_neighbours_Å": {"Sn121": "O140 1.97, O110 2.03, O133 2.05, O130 2.05, O109 2.09, O139 2.36", "Sn126": "O144 1.96, O114 2.03, O129 2.04, O109 2.07, O138 2.09, O139 2.36", "O139": "H148 0.97, H146 1.09, Sn121 2.36, Sn126 2.36", "O140": "Sn121 1.97, Sn122 2.01", "H148": "O139 0.97"}, "bader_charges_e": {"Sn121": 2.52, "Sn126": 2.52, "O139": -1.33, "O140": -1.19, "H148": 0.68}, "gap_eV": {"r²SCAN+rVV10": 1.43, "HSE06-D3(BJ)": 2.42}, "dipole_e_Å": 0.03}, {"state": "the surface after the step", "is": "a minimum", "bonded_neighbours_Å": {"Sn121": "O140 1.96, O110 1.99, O130 2.04, O133 2.05, O109 2.08", "Sn126": "O144 1.96, O114 1.99, O129 2.03, O109 2.06, O138 2.08", "O140": "Sn121 1.96, Sn122 2.01"}, "bader_charges_e": {"Sn121": 2.45, "Sn126": 2.45, "O140": -1.16}, "gap_eV": {"r²SCAN+rVV10": 1.31, "HSE06-D3(BJ)": 2.28}, "band_edges_from_the_vacuum_eV": {"r²SCAN+rVV10": {"highest_filled": -8.31, "lowest_empty": -7.0}, "HSE06-D3(BJ)": {"highest_filled": -9.13, "lowest_empty": -6.86}}, "dipole_e_Å": -0.46}, {"state": "the leaving gas", "is": "a molecule of H₂O", "lengths_Å": {"O139–H148": 0.96}, "stiff_vibrations_per_cm": [1638, 3782, 3884], "bonded_neighbours_Å": {"O139": "H146 0.96, H148 0.96", "H148": "O139 0.96"}, "bader_charges_e": {"O139": -1.24, "H148": 0.63}, "homo_lumo_gap_eV": {"r²SCAN+rVV10": 7.2, "HSE06-D3(BJ)": 7.96}}]}, "structures": {"about": "Positions in Å of the reacting groups and the atoms that hold them, with the vacuum along +z. The minima and saddles are r²SCAN+rVV10's. The slab is periodic in its plane, so two bonded atoms may be printed a cell apart.", "the path's start": "O109 -0.06 -0.02 16.27; O110 2.68 1.85 16.27; O114 -2.72 -1.81 16.24; Sn121 1.31 0.92 17.51; Sn122 4.00 2.81 17.61; Sn126 -1.38 -0.98 17.61; O129 -0.18 -2.63 17.42; O130 2.55 -0.70 17.48; O133 0.07 2.53 17.48; O138 -2.49 0.80 17.63; O139 0.08 -0.09 18.88; O140 2.54 1.92 18.88; O144 -2.62 -1.81 18.89; H146 0.57 -0.78 19.38; H148 2.05 2.61 19.38", "the saddle": "O109 -0.07 -0.01 16.37; O110 2.71 1.94 16.23; O114 -2.78 -1.81 16.21; Sn121 1.38 0.99 17.44; Sn122 3.97 2.82 17.75; Sn126 -1.47 -1.00 17.50; O129 -0.18 -2.58 17.46; O130 2.53 -0.71 17.33; O133 0.07 2.56 17.49; O138 -2.48 0.81 17.65; O139 0.80 0.36 19.37; O140 2.58 1.83 18.86; O144 -2.62 -1.80 18.87; H146 1.12 -0.54 19.59; H148 1.77 1.14 19.53", "the path's end": "O109 -0.04 0.03 16.36; O110 2.68 1.93 16.21; O114 -2.77 -1.78 16.22; Sn121 1.41 1.01 17.50; Sn122 3.95 2.81 17.75; Sn126 -1.43 -0.98 17.52; O129 -0.18 -2.59 17.41; O130 2.50 -0.72 17.39; O133 0.05 2.55 17.60; O138 -2.48 0.81 17.68; O139 0.19 -0.25 19.07; O140 2.60 1.81 18.85; O144 -2.60 -1.81 18.87; H146 0.80 -1.11 19.34; H148 -0.08 0.20 19.88"}, "run_times": ["search for the lowest product with the learned potential PET-MAD and D3(BJ), 3 runs (146 to 148 atoms): 184 to 404 s each on 16 vCPUs (AMD EPYC).", "r²SCAN+rVV10 relaxation in VASP, with the learned potential PET-MAD choosing the steps (144 atoms): 1,036 s on 16 vCPUs (AMD EPYC).", "r²SCAN+rVV10 single point in VASP, after a rough start in RPBE, 15 runs (144 to 148 atoms): 300 to 9,770 s each on 32 vCPUs (AMD EPYC, Intel Xeon).", "r²SCAN+rVV10 relaxation of a molecule in VASP, with the learned potential PET-MAD choosing the steps, 2 runs (2 to 3 atoms): 87 to 112 s each on 8 vCPUs (AMD EPYC).", "r²SCAN+rVV10 single point of a molecule in VASP, after a rough start in RPBE, 2 runs (2 to 3 atoms): 94 to 97 s each on 8 vCPUs (AMD EPYC).", "r²SCAN+rVV10 relaxation in VASP, with the learned potential PET-MAD choosing the steps, 10 runs (145 to 148 atoms): 558 to 1,221 s each on 32 vCPUs (AMD EPYC, Intel Xeon).", "relaxations with the learned potential PET-MAD and D3(BJ), 3 runs (145 to 148 atoms): 229 to 910 s each on 8 vCPUs (AMD EPYC).", "search for the step's paths with the learned potential PET-MAD and D3(BJ) (148 atoms): 1,170 s on 16 vCPUs (AMD EPYC).", "starts for a second search with the learned potential PET-MAD and D3(BJ) (148 atoms): 733 s on 8 vCPUs (AMD EPYC).", "searches for saddles and their ends with a learned potential, and not DFT (148 atoms): 24 s on one shared H100.", "single points on a second search's paths with the learned potential PET-MAD and D3(BJ) (148 atoms): 63 s on 4 vCPUs (AMD EPYC).", "r²SCAN+rVV10 search for saddles and their ends in VASP, with the learned potential PET-MAD choosing the steps (148 atoms): 6,856 s on 32 vCPUs (Intel Xeon).", "first guesses at the step's saddles with the learned potential PET-MAD and D3(BJ) (148 atoms): 368 s on 16 vCPUs (Intel Xeon).", "relaxations with a learned potential, and not DFT (145 atoms): 8 s on one shared H100.", "checks of the proposed structures with the learned potential PET-MAD and D3(BJ) (148 atoms): 39 s on 8 vCPUs (AMD EPYC).", "rev-vdW-DF2 single point in VASP, after a rough start in RPBE, 5 runs (145 to 148 atoms): 873 to 1,293 s each on 16 vCPUs (AMD EPYC, Intel Xeon).", "RPBE single point in VASP, after a rough start in RPBE, 5 runs (145 to 148 atoms): 778 to 1,219 s each on 16 vCPUs (AMD EPYC, Intel Xeon).", "HSE06-D3(BJ) single point in VASP, after a rough start in RPBE, 5 runs (145 to 148 atoms): 1,231 to 1,946 s each on 32 vCPUs (AMD EPYC, Intel Xeon).", "rev-vdW-DF2 single point of a molecule in VASP, after a rough start in RPBE (3 atoms): 49 s on 8 vCPUs (AMD EPYC).", "RPBE single point of a molecule in VASP, after a rough start in RPBE (3 atoms): 24 s on 8 vCPUs (AMD EPYC).", "HSE06-D3(BJ) single point of a molecule in VASP, after a rough start in RPBE (3 atoms): 32 s on 8 vCPUs (AMD EPYC).", "r²SCAN+rVV10 force constants by finite differences in VASP, 4 runs (145 to 148 atoms): 12,882 to 15,892 s each on 32 vCPUs (AMD EPYC).", "r²SCAN+rVV10 force constants by finite differences in VASP (3 atoms): 535 s on 8 vCPUs (AMD EPYC)."]}